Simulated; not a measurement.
{"fragment": "Mo(PhMe)2", "formula": "MoC14H16", "covered_by": "CO*, 16 in the cell, or 9.1 a nm²", "abbreviations": {"PhMe": "toluene, C7H8"}, "face": "Mo(110)", "about": "Part of a network of reactions for the thermal atomic layer deposition of Mo on itself. The slab was cut from the crystal at rev-vdW-DF2's lattice (a = 3.149 Å), and is 6.7 Å thick, with its lowest 50% of atoms held. In rev-vdW-DF2's tests of this slab with Cl, CO and an adatom, a finer k-mesh than the energies' moved an energy of adsorption by up to 0.03 eV (1.5%), a wider cell (where the site was the same) by 0.02 eV (0.8%), and more held layers by 0.02 eV (0.9%), where the percentages are of those energies' mean size. ", "method": "Plane-wave PAW DFT in our DFT code. rev-vdW-DF2 made the structures and vibrations, from starts that learned potentials proposed, and r²SCAN+rVV10, optB88-vdW and RPBE are single points on those structures. optB88-vdW is close kin to rev-vdW-DF2, so their agreement shows little. RPBE has no dispersion, so it binds large fragments too weakly, to the slab and to each other. A star marks what is adsorbed. Energies are electronic, with no zero-point energy unless they say so. PET-MAD ran with D3 dispersion. The slab is Mo100, with its lowest 50 atoms held, in a cell of 1.75 nm² by 30 Å, with a dipole correction. Its k-mesh is 2×2 shifted for structures and 3×3 for energies, which are extrapolated from a Gaussian smearing of 0.2 eV. Each energy had a search for lower electronic states. rev-vdW-DF2's also tested for a magnet, and the other methods have spin only where it found one. In a bond or a structure the slab's atoms are marked (s) and the layer's (l), and z is from the slab's highest atom under the layer alone. Atoms count as bonded within 1.22 times the sum of their covalent radii plus 0.1 Å, and hollows of different stacking aren't told apart. Wavenumbers are with the slab held still, so by the reduced mass the stretch of a bond to one of its atoms is too low, by up to about half where that atom is much the lighter. The layer is held still too, so the stretch of a heavy atom's bond to one of its light atoms can be several times too low. The layer's copies are spectators, and whatever the equation names is added to them. Every structure has that same count, which stay whole on the slab but are arranged anew, and its energy is taken against the layer alone, as its own search arranged it, which needn't be the lowest way. What is added can squeeze the spectators into the rest of a small cell, which can cost more than on a wide face at this coverage. Only a metal atom that is added, bare or in a complex, may bond to spectators, and not if one of its ligands is their like. Any other bond to one counts as another species, and so as another step. Whether such a layer would form, or last at a process's temperature, isn't tested here.", "the_layer_alone_in_rev-vdW-DF2": {"copies_by_their_bonds": {"C to 1 Mo": 5, "C to 3 Mo": 4, "C to 2 Mo": 3, "C to 2 Mo; O to 1 Mo": 2, "C to 3 Mo; O to 1 Mo": 1, "C to 4 Mo; O to 2 Mo": 1}}, "known_errors": ["Against 9 binding energies of H, O and small molecules on Ru, Rh and Ir, derived from measurements, the mean absolute error was 0.33 eV (29% of the mean size) in rev-vdW-DF2, 0.49 (43%) in r²SCAN+rVV10, 0.33 (29%) in optB88-vdW and 0.29 (25%) in RPBE. In rev-vdW-DF2, all of them were too strong. RPBE's error is mostly that of NH₃ and two alkanes, which it binds too weakly or not at all. In rev-vdW-DF2, 7 differences between them of over 0.2 eV (0.61 on average) were 25% off, and 100% had the right sign. So rev-vdW-DF2 missed our pass mark (0.2 eV and 25%, with differences under 50% off and 85% right in sign). Trends between faces are barely tested. No measured case had a halogen, a precursor or a large ligand, or was on Mo or a compound.", "In all 26 whole reactions that were checked against tabulated enthalpies (of metal halides, carbonyls and RuO₄), all four methods put the way from the gaseous precursor to the film too far uphill, by a mean 1.6 to 1.9 eV a molecule (47% to 57% of the mean size). Their spread doesn't show this error, and how it's shared among the steps is unknown.", "That check is of clean faces. Among spectators only two values were checked, water's binding among O on Ru and CO's barrier to burning among O on Rh (with 0.44 of a layer, against the measured 0.5), and the mean absolute error was 0.18 eV (20% of the mean size) in rev-vdW-DF2, 0.33 (37%) in r²SCAN+rVV10, 0.18 (21%) in optB88-vdW and 0.27 (30%) in RPBE. These are too few for a pass.", "A lower arrangement may exist. A fragment that is no step's reactant has seldom had such a start.", "Of 161 random states and tops on covered faces, a search twice as long from another seed found one lower by over 0.1 eV for 29 (18%), by 1.12 eV at most, and only a higher one for 25. It found one for 1 of the 2 that had none.", "In 14 random cases with no spin in the narrower cells, VASP's r²SCAN+rVV10 gave the saddles' heights over their two ends within 0.008 eV of this program's on average (1.0% of their mean size), and 0.04 eV at worst."], "search": "The learned potential PET-MAD relaxed 56 starts, and then 64 changes to the lowest. The starts brought the free molecule down onto the layer or into a hole in it, or took its poses from the clean face, so a lower form may lie behind a barrier. Another learned potential relaxed the lowest again. DFT relaxed 4 of the proposed structures.", "reaction": "Mo(PhMe)2(g) → Mo(PhMe)2*", "its_energy_eV": {"covered": {"rev-vdW-DF2": -1.96, "r²SCAN+rVV10": -2.26, "optB88-vdW": -1.94, "RPBE": 1.33, "range": "3.59 eV, 192% of their mean size (0.32 eV without RPBE)", "signs": "differ, but only by RPBE's"}, "clean": {"rev-vdW-DF2": -2.06, "r²SCAN+rVV10": -2.34, "optB88-vdW": -1.94, "RPBE": 0.04}}, "rise_from_the_clean_face_eV": {"rev-vdW-DF2": 0.09, "r²SCAN+rVV10": 0.08, "optB88-vdW": 0.0, "RPBE": 1.29, "range": "1.29 eV, 353% of their mean size (0.09 eV without RPBE)", "signs": "too near zero to tell"}, "in_rev-vdW-DF2": {"bonded": "H to 1 Mo; C to 1 Mo (×3); C to 2 Mo (×2)", "bonded_on_the_clean_face": "C to 1 Mo (×3); C to 3 Mo; C to 2 Mo", "bonds_to_the_slab_Å": {"H5–Mo(s)": [2.1], "C7–Mo(s)": [2.37], "C9–Mo(s)": [2.52, 2.66], "C11–Mo(s)": [2.26], "C13–Mo(s)": [2.54, 2.64], "C15–Mo(s)": [2.38]}, "own_bonds_Å": {"C2–H5": 1.15, "Mo1–C6": 2.28, "C2–C6": 1.49, "Mo1–C7": 2.27, "C6–C7": 1.46, "Mo1–C9": 2.33, "C7–C9": 1.47, "Mo1–C11": 2.19, "C9–C11": 1.48, "Mo1–C13": 2.32, "C11–C13": 1.48, "Mo1–C15": 2.27, "C6–C15": 1.46, "C13–C15": 1.47, "Mo1–C21": 2.34, "C17–C21": 1.5, "Mo1–C22": 2.27, "C21–C22": 1.43, "Mo1–C24": 2.28, "C22–C24": 1.43, "Mo1–C26": 2.31, "C24–C26": 1.42, "Mo1–C28": 2.28, "C26–C28": 1.42, "Mo1–C30": 2.27, "C21–C30": 1.42, "C28–C30": 1.43}, "bader_charge_e": 0.08, "bader_charges_e": {"Mo1": 1.16, "C2": -0.02, "C6": -0.18, "C7": -0.28, "C9": -0.26, "C11": -0.36, "C13": -0.26, "C15": -0.28, "C17": 0.03, "C21": -0.07, "C22": -0.13, "C24": -0.11, "C26": -0.09, "C28": -0.12, "C30": -0.13}, "work_function_eV": {"the_layer_alone": 6.41, "with_it": 4.86}, "wavenumbers_cm-1": "34 39 43 86 94 97 138 152 172 173 179 258 261 273 303 315 324 345 359 377 390 397 441 457 473 491 506 546 552 605 624 707 718 743 769 776 799 846 854 861 881 884 888 913 939 961 962 973 982 997 1008 1031 1044 1063 1080 1117 1133 1157 1185 1228 1247 1279 1281 1319 1322 1351 1360 1367 1380 1389 1406 1429 1436 1439 1462 1464 1473 2389 2943 2988 3000 3009 3016 3029 3035 3056 3084 3086 3090 3100 3103 3117 3130", "to_the_nearest_spectators_Å": ["H12–O(l) 1.97", "H16–O(l) 2.15", "H8–O(l) 2.26"], "structure_Å": "Mo1 0.00 0.00 3.88; C2 2.50 -1.80 2.62; H3 2.20 -2.71 3.16; H4 3.25 -1.24 3.19; H5 3.11 -2.22 1.74; C6 1.32 -0.95 2.28; C7 1.45 0.49 2.20; H8 2.38 0.95 2.53; C9 0.27 1.35 2.00; H10 0.37 2.41 2.28; C11 -1.07 0.76 2.13; H12 -1.94 1.38 2.37; C13 -1.20 -0.71 2.01; H14 -2.16 -1.14 2.29; C15 -0.01 -1.55 2.21; H16 -0.14 -2.57 2.56; C17 2.26 -1.46 6.11; H18 3.15 -0.97 5.68; H19 2.17 -2.47 5.68; H20 2.44 -1.57 7.19; C21 1.02 -0.65 5.88; C22 -0.25 -1.29 5.73; H23 -0.31 -2.38 5.76; C24 -1.44 -0.51 5.57; H25 -2.41 -1.01 5.47; C26 -1.36 0.90 5.52; H27 -2.26 1.49 5.34; C28 -0.09 1.54 5.55; H29 -0.03 2.63 5.44; C30 1.09 0.76 5.72; H31 2.06 1.26 5.74; Mo(s) 2.40 -1.74 -0.17; Mo(s) 1.49 0.83 -0.14; Mo(s) -1.24 0.84 -0.12; Mo(s) -0.33 -1.73 -0.14; O(l) -3.58 2.46 2.57; O(l) -1.17 -4.43 2.85; O(l) 3.33 2.96 2.96"}, "run_times": ["a search for a fragment's layers with the learned potential PET-MAD (166 atoms): 9,360 s on 16 vCPUs (AMD EPYC).", "anneals by molecular dynamics, and relaxations with a learned potential, and not DFT (132 atoms): 78 s on one shared H100.", "relaxations with a learned potential, and not DFT, 2 runs (132 to 163 atoms): 2 to 3 s each on one shared H100.", "rev-vdW-DF2 relaxation of a slab in our DFT code, 9 runs (132 to 163 atoms): 332 to 10,882 s each on 16 vCPUs (AMD EPYC, Intel Xeon).", "rev-vdW-DF2 single point on a slab in our DFT code, with a search for lower electronic states, 2 runs (132 atoms): 73 to 453 s each on 16 vCPUs (AMD EPYC).", "a search for a fragment's poses with the learned potential PET-MAD (131 atoms): 1,387 s on 16 vCPUs (AMD EPYC).", "a search for a fragment's poses among spectators with the learned potential PET-MAD (163 atoms): 1,372 s on 16 vCPUs (Intel Xeon).", "a run of our DFT code that needed more memory, 2 runs (132 to 163 atoms): 295 to 418 s each on 16 vCPUs (Intel Xeon).", "rev-vdW-DF2 single point on a slab in our DFT code, with a search for lower electronic states, 3 runs (132 to 163 atoms): 299 to 920 s each on 32 vCPUs (AMD EPYC, Intel Xeon).", "r²SCAN+rVV10 single point on a slab in our DFT code, with a search for lower electronic states, 2 runs (132 to 163 atoms): 376 to 625 s each on 16 vCPUs (AMD EPYC).", "optB88-vdW single point on a slab in our DFT code, with a search for lower electronic states, 2 runs (132 to 163 atoms): 128 to 182 s each on 16 vCPUs (AMD EPYC).", "RPBE single point on a slab in our DFT code, with a search for lower electronic states, 2 runs (132 to 163 atoms): 118 to 553 s each on 16 vCPUs (AMD EPYC, Intel Xeon).", "rev-vdW-DF2 force constants of an adsorbate by finite differences in our DFT code, 6 runs (163 atoms): 1,543 to 5,546 s each on 16 vCPUs (AMD EPYC, Intel Xeon)."]}